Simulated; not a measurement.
{"formula": "Zr3NbFe4", "space_group": "P4/mmm", "property": "plasma frequency and Fermi velocity", "method": {"name": "r²SCAN", "program": "The DFT code and BoltzTraP2 26.3.1", "known_error": "In our tests on 28 metals, its plasma frequencies missed the measured ones by 13% in the median and were mostly too high, most of all in the magnets Fe and FeSn, at 1.7 and 2.6 times the measured."}, "notes": ["BoltzTraP2 interpolated the bands from 960 irreducible k-points. The sums over the Fermi surface are at 300 K, without spin–orbit coupling, averaged over magnetic domains. The plasma frequency is Drude's, unscreened. All electrons are taken to have one mean free path λ, which isn't calculated. Correlations that make electrons heavier are left out.", "These are the figures of the magnetic order that is given, and can change much with that order.", "The remaining notes are on the crystal's structure and ground state.", "r²SCAN puts the magnetic metals Cr, Fe and Co too low in energy beside many of their compounds, so one that has been made can seem unstable, most of all where that element is among its competing phases.", "r²SCAN can give a metal moments that are too large, or that the real one lacks, and can choose the wrong order."], "caution": "The crystal's structure or ground state is in some doubt; see the notes after the results.", "values": {"plasma_frequency_eV": 3.29, "rms_fermi_velocity_1e5_m_per_s": 3.49, "resistivity_times_mean_free_path_1e-16_ohm_m2": 17.0, "lowest_plasma_frequency_eV": 2.99, "highest_plasma_frequency_eV": 3.43, "resistivity_times_mean_free_path_along_best_axis_1e-16_ohm_m2": 15.7, "resistivity_times_mean_free_path_along_worst_axis_1e-16_ohm_m2": 20.2}, "structure": {"cell": {"a": 3.14, "c": 12.765}, "sites": [["Zr", "1a", 0, 0, 0], ["Zr", "2g", 0, 0, 0.2517], ["Nb", "1b", 0, 0, 0.5], ["Fe", "2h", 0.5, 0.5, 0.127], ["Fe", "2h", 0.5, 0.5, 0.3853]], "relaxed_in": "r²SCAN", "starting_structure": "a guess, made by putting other elements into a known structure and scaling its cell"}, "ground_state": {"method": "r²SCAN", "program": "dft", "energy_above_hull_meV_per_atom": 142, "magnetic_order": "antiferromagnetic", "kind_of_order_is_decided_in_this_method": false}, "notes_on_the_results": {"notes": ["The plasma frequency is 3.43 eV in the ab plane and 2.99 along c, with a root mean square of 3.29. On their own k-mesh, these sums have 0.53 states per eV and atom at the Fermi level.", "The resistivity times λ is 15.7 × 10⁻¹⁶ Ω m² in the ab plane and 20.2 along c, with a harmonic mean of 17.0.", "The remaining notes are on the crystal's structure and ground state.", "The magnetic order is undecided, since the lowest states are too close to rank with confidence.", "In its magnetic order, a distortion strains the crystal by up to 1.0%, which is averaged out in the structure that is given."]}, "run_times": {"this_property": ["r²SCAN single point with band energies, 10 runs (16 atoms, 384 k-points, spin-polarised): from 49 s (bands at 64 k-points) to 1.9 min (bands at 320 k-points) on 16 vCPUs (AMD EPYC), summing to 13 min.", "BoltzTraP2, band interpolation and Boltzmann transport, 4 runs (16 atoms): from 6 s (24 bands, 64 irreducible k-points) to 17 s (26 bands, 960 irreducible k-points) on 4 vCPUs (AMD EPYC), summing to 37 s.", "Together these used 3.5 vCPU-hours."]}}